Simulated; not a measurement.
{"formula": "K2UO4", "space_group": "I4/mmm", "property": "point defect", "of": {"defect": "Ta on U's site"}, "method": {"name": "r²SCAN supercell at one k-point, searched from several starting structures in PBEsol, relaxed in VASP, given its energies by single points in our DFT code, corrected for its size, and set against HSE06's band edges", "program": "VASP 6.6.1 for the supercells' structures, with our DFT code for their energies, our DFT code for the band edges and the permittivity, and pydefect 0.10.1 for the correction", "known_error": "Twenty-four acceptors' levels were 0.26 eV from measured ones on average, and mostly too deep, and localised holes were up to 0.8 eV too deep; formation energies were 0.5 eV off for Schottky and Frenkel pairs, nearly all in halides, and a like calculation of neutral oxygen vacancies was 0.8 eV off. All those tests but the oxygen vacancies' had VASP's energies for the supercells, and not our DFT code's. The cells weren't relaxed again in our DFT code, which would usually change the energies only slightly. A capture's relaxation and emission peak are more sensitive to that."}, "notes": ["Charges from +1 to −1 were calculated, in a supercell of 49 atoms whose images lie 9.5 Å apart. There, at one mean-value k-point, away from Γ, VASP relaxed twelve defect structures with PBEsol, and then, with r²SCAN, the best at each charge that the defect held. A relaxation stops, often at its first step in the second functional, once it is predicted to gain under 4 meV more in the first or 8 meV in the second, and that gain is counted. One that runs out of steps may have up to 50 meV left. The size correction (after Kumagai and Oba) uses a static permittivity of 6.1 to 14.8 by axis.", "Spin–orbit coupling is left out, though it is strong in the 5d shell of Ta, so any level or spin that involves that shell is less sure.", "The remaining notes are on the crystal's structure and ground state.", "Where empty 5f levels set the gap, that in r²SCAN can be far narrower than a hybrid functional's, and we haven't tested it against measurement.", "With spin–orbit coupling a gap in r²SCAN is usually too narrow, so it needn't be nearer the real one than the gap without."], "caution": "Some of these results are doubtful; see the notes after them.", "values": {"host_band_gap_eV": 3.92, "stable_charges": [1, 0, -1], "transition_levels": [{"charges": "+1/0", "above_valence_band_eV": null, "below_conduction_band_eV": null}, {"charges": "0/-1", "above_valence_band_eV": 1.54, "below_conduction_band_eV": 2.38, "kind": "hole localised at the defect"}], "formation_energy_with_fermi_level_at_valence_band_top_eV": {"+1": 0.09, "0": 1.34, "-1": 2.88}, "formation_energy_with_fermi_level_in_mid_gap_eV": 0.92, "growth_for_these_energies": {"favours_the_defect": "most", "chemical_potentials_from_elements_at_0_K_eV": {"Ta": -9.37, "U": -11.63}, "in_equilibrium_with": ["O₂ gas at 1000 K and 1 bar", "solid K₃TaO₄ (structure by analogy)", "solid KTaO₃ from the Materials Project"]}, "unpaired_electrons": {"+1": 0, "0": 1, "-1": 0}, "capture_of_a_carrier": {"charge_before": 0, "captures": "electron", "zero_phonon_line_eV": 2.38, "relaxation_energy_eV": 1.03, "mean_phonon_energy_meV": 48, "huang_rhys_factor": 21.6, "classical_barrier_to_nonradiative_capture_eV": 0.44, "emission_peak_if_radiative_eV": 1.35, "emission_width_at_300_K_eV": 0.61}}, "structure": {"cell": {"a": 4.34, "c": 13.2}, "sites": [["K", "4e", 0, 0, 0.3491], ["U", "2a", 0, 0, 0], ["O", "4c", 0, 0.5, 0], ["O", "4e", 0, 0, 0.146]], "relaxed_in": "r²SCAN", "starting_structure": "a measured one from the Crystallography Open Database"}, "ground_state": {"method": "r²SCAN", "program": "our DFT code", "energy_above_hull_meV_per_atom": 0, "magnetic_order": "none"}, "notes_on_the_results": {"notes": ["Those differ slightly, which adds to the error of any difference between the runs, and can by itself fail a check.", "Aligned by the mean electrostatic potential, HSE06's valence-band top lies 0.82 eV below r²SCAN's, and its conduction-band bottom 0.86 eV above r²SCAN's, whose gap is 2.24 eV with the supercell's settings. These values leave out spin–orbit coupling, which narrows the ground state's gap by 0.57 eV. Unless it is said below, a deep level stays put while those edges move, so its depth changes by that edge's shift.", "The formation energies and levels are from single points in our DFT code with r²SCAN, at the same k-point, on the structures that VASP relaxed: the perfect cell's and the defect's at charges of +1, 0 and −1, and also as the trapped hole distorts it. The elements' energies are our DFT code's too, as the chemical potentials are. The structures, the spins, the orbitals that decide which states count and the relaxation that follows a capture are VASP's. So are r²SCAN's own gap and band edges above, and the energy by which the perfect crystal traps a carrier, which therefore compares only roughly with the energies here.", "The level (+1/0) isn't settled, since if the localised hole comes out too deep, it comes out too near the valence band. The crossing (+1/−1) doesn't depend on that, and lies 1.39 eV above the valence-band top. At the level (0/−1) the hole is localised on a single O (one with 5 K and 1 Ta neighbours). Its energy is taken from the orbital that it empties, in the distorted cell with that orbital filled, since r²SCAN would spread it out, and moves with the valence-band top from r²SCAN to HSE06.", "At a charge of −1, it has 6 O at 1.94 to 2.08 Å, where U had 6 O at 1.93 to 2.17 Å. At a charge of +1, it has 6 O at 1.83 to 2.18 Å, where U had 6 O at 1.93 to 2.17 Å, and one O atom has moved 1.2 Å off its site, and two O have formed a bond of 1.51 Å. At a charge of 0 the defect has the localised hole. 75% of its orbital is on one O, with 6% on another O nearby. The first O's bond to Ta, of 1.94 Å, lengthens by 0.21 Å, and its 5 bonds to K, of 2.65 to 2.91 Å, lengthen by between 0.02 and 0.09 Å.", "At a charge of 0 the defect can capture an electron from the conduction-band bottom, which frees 2.38 eV. The atoms then move, by 2.6 amu^½ Å in mass-weighted distance, and give 1.03 eV to phonons, so the emission peaks at 1.35 eV. Of that relaxation, 0.35 eV is the correction for the cell's size, mostly for the ions' polarisation beyond it. The motion and its forces are only those within the cell. By the forces that set off that motion, the phonons' mean energy is 48 meV, and so the Huang–Rhys factor is 22. That makes the band 0.52 eV wide at half its height in the cold, and 0.61 eV at 300 K. The two states' parabolas cross 0.44 eV up, which is the classical barrier to capture without light. Any error in HSE06's gap passes into these energies. Stiff modes rule the phonons' mean energy, so the Huang–Rhys factor is a lower bound. This isn't the light of a transition within Ta's own d or f shells, which wasn't calculated. The electron is taken from its band's edge, though by this method it first traps itself in this crystal, by 0.76 eV, which would lower the zero-phonon line by as much. In our tests in GaN, this method's emission peaks were 0.15 to 0.9 eV too low.", "Where Ta has a partly filled d or f shell, its levels are less sure, since r²SCAN misplaces such a shell. Much of the conduction-band bottom lies on U, whose 5f levels r²SCAN misplaces, so the defect's levels are less sure than usual.", "By this method a hole also traps itself in the perfect crystal, by 0.36 eV, so no more than the rest of its depth binds it to the defect.", "These numbers aren't settled, and are only for information. Counted from the valence-band top, the runs put the level (+1/0) at 1.24 eV.", "O₂ is taken as no richer than at 1000 K and 1 bar, and all else is at 0 K. With the Fermi level less than 1.04 eV below the conduction-band bottom its energy is below zero, so it would form until it had pushed the Fermi level back.", "The charge 0 is stable by only 0.15 eV, which is within this method's error, so it may not be stable at all. This Ta has no valence electron left to give once the defect's charge is −1, so at +1 the further holes are on the host's atoms. Only the nearest neighbours are listed, so longer bonds may be left out. HSE06 often makes so wide a gap too narrow, by a few tenths of an eV or, in the widest, by over 2 eV, so levels may lie further from one edge or both than is given, and one just inside the true gap may be missed. The edges' error also passes into the formation energies of charged states, and of those with a shallow or localised carrier."]}, "run_times": {"this_property": ["Our DFT code, r²SCAN single point, 6 runs: from 5 s (7 atoms, 72 k-points) to 63 s (49 atoms, 1 k-point) on 4 vCPUs, summing to 3.5 min.", "Our DFT code, HSE06 single point (7 atoms, 72 k-points): 16 s on 16 vCPUs (AMD EPYC).", "Our DFT code, r²SCAN single point with band energies (7 atoms, 147 k-points, bands at 4 k-points): 8 s on 4 vCPUs (AMD EPYC).", "Our DFT code, r²SCAN DFPT Γ-point phonons, permittivity and Born charges with their ground state (7 atoms, 147 k-points, 256-point k-mesh for the field's response in a reduced basis, 576-point k-mesh for the sum of the electric susceptibility): 1.9 min on 16 vCPUs (AMD EPYC).", "pydefect, finite-size charge corrections, 20 runs: 2 to 4 s each on 4 vCPUs, summing to 47 s.", "Our DFT code, r²SCAN single point with band energies (7 atoms, 147 k-points, bands at 17 k-points): 6 s on 4 vCPUs (Intel Xeon).", "Its runs, timed or not, include those on the perfect crystal, and any on an element, but not those behind its hull of competing phases."]}}